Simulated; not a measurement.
{"formula": "Ca3IrC4", "space_group": "C2/m", "property": "relaxed structure and formation energy", "method": {"name": "r²SCAN", "program": "dft", "known_error": "On alloys and other crystals with few anions or none in our tests, it missed measured formation enthalpies by 0.05 eV per atom and volumes by 1.5% on average. Its competing phases and elements may have used any of our builds. Put on one zero, their energies agreed within 0.13 meV per atom in nine of ten, but about one magnetic run in fifty ended in another state."}, "notes": ["DFT took every step of the relaxation. No distortion of lower symmetry was looked for, except any that an order of spins or orbitals brings, so the crystal may be unstable against one.", "The values with spin–orbit coupling rest on a further run, with no atom moved. All the others leave it out.", "The hull is built from a list of measured and predicted phases of these elements, in the same method. Most of those were relaxed by a learned potential and then loosely by DFT, which in a few left the potential's cell as it was.", "In our tests the cohesive energies of 22 transition metals missed by 0.4 eV per atom on average, and a compound carries its elements' errors in proportion.", "The states at the Fermi level are averaged over about 0.1 eV.", "A label such as Ca1 counts that element's sites, in the structure's order.", "The formation energy is relative to fcc Ca, fcc Ir and graphite."], "caution": "Some of these results are doubtful; see the notes after them.", "values": {"formation_energy_eV_per_atom": -0.289, "energy_above_hull_meV_per_atom": 32, "cohesive_energy_eV_per_atom": 5.77, "band_gap_eV": 0.0, "states_at_fermi_level_per_eV_per_atom": 0.24, "unenhanced_sommerfeld_coefficient_mJ_per_K2_per_mol_of_atoms": 0.57, "density_g_per_cm3": 4.64, "volume_Å3_per_atom": 16.14, "magnetic_order": "none", "formation_energy_with_spin_orbit_eV_per_atom": -0.281, "band_gap_with_spin_orbit_eV": 0.0, "states_at_fermi_level_with_spin_orbit_per_eV_per_atom": 0.24, "dimensions_of_bonding": 3, "is_polar": false, "nearest_neighbours_Å": {"C–C": 1.29, "Ir–C": 1.96, "Ca–C": 2.54}, "neighbours": {"Ca1": "8 C (4 at 2.62 and 4 at 3.03 Å) and 4 Ir at 2.99 Å", "Ca2": "5 C (1 at 2.54, 2 at 2.63 and 2 at 2.87 Å) [2 more C at 3.12 Å]", "Ir": "2 C at 1.96 Å (180° apart)", "C1": "1 C at 1.29 Å and 7 Ca (1 at 2.54 and 6 at 2.87 to 3.12 Å)", "C2": "1 C at 1.29 Å, 1 Ir at 1.96 Å (C–C–Ir 174°) and 4 Ca (2 at 2.62 and 2 at 2.63 Å)"}, "shortest_distances_of_other_pairs_Å": {"Ca–Ca": 3.23, "Ir–Ir": 3.63}, "lowest_mixture_of_other_formulas": [{"formula": "Ca2C3", "space_group": "C2/m", "share_of_atoms": 0.781, "formation_energy_eV_per_atom": -0.28, "structure_is_from": "our own calculations"}, {"formula": "CaIr2", "space_group": "P6_3/mmc", "share_of_atoms": 0.188, "formation_energy_eV_per_atom": -0.545, "structure_is_by_analogy": true}, {"formula": "C", "share_of_atoms": 0.031}], "energy_above_that_mixture_meV_per_atom": 32}, "structure": {"cell": {"a": 15.424, "b": 3.635, "c": 4.753, "beta": 104.25}, "sites": [["Ca", "2a", 0, 0, 0], ["Ca", "4i", 0.1687, 0, 0.7116], ["Ir", "2d", 0, 0.5, 0.5], ["C", "4i", 0.3383, 0, 0.827], ["C", "4i", 0.3988, 0, 0.6813]], "relaxed_in": "r²SCAN", "before_relaxation": {"source": "a calculated one from the Alexandria database", "space_group": "C2/m", "cell": {"a": 15.381, "b": 3.678, "c": 4.81, "beta": 104.97}, "sites": [["Ca", "2a", 0, 0, 0], ["Ca", "4i", 0.1685, 0, 0.7116], ["Ir", "2d", 0, 0.5, 0.5], ["C", "4i", 0.3395, 0, 0.8334], ["C", "4i", 0.3987, 0, 0.6827]]}}, "notes_on_the_results": {"notes": ["Through its 8 C, Ca1 shares faces with 2 Ca, edges with 4 Ca, and corners with 12 Ca. Through its 5 C, Ca2 shares edges with 6 Ca, and corners with 6 Ca (Ca–C–Ca 111 to 165°). That count leaves out Ir.", "Started from a learned potential's guess instead, DFT relaxes the crystal into another form, which isn't clearly lower.", "Another structure of this formula, one from Alexandria in space group C2/m too, with much the same sites, lies 7 meV per atom above the crystal.", "No moments survive from a start with parallel spins."]}, "run_times": {"relaxation_and_ground_state": ["The learned potential PET-MAD, first guess at the structure, which DFT may not use (8 atoms): 16 s on 4 vCPUs (AMD EPYC).", "r²SCAN single point, 6 runs (8 atoms): from 8 s (240 k-points, light settings) to 14 s (280 k-points, spin-polarised, light settings) on 4 vCPUs (AMD EPYC), summing to 62 s.", "r²SCAN single point, 2 runs (8 atoms): 9 s (720 k-points) and 9 s (825 k-points) on 16 vCPUs (AMD EPYC).", "r²SCAN relaxation, 2 runs (8 atoms): 10 s (280 k-points, 5 steps) and 13 s (320 k-points, 6 steps) on 16 vCPUs (AMD EPYC).", "r²SCAN relaxation (8 atoms, 120 k-points, 5 steps): 9 s on 4 vCPUs (AMD EPYC).", "r²SCAN single point with band energies (8 atoms, 384 k-points, bands at 528 k-points): 9 s on 16 vCPUs (AMD EPYC).", "r²SCAN single point with density of states (8 atoms, 162 k-points, 1,296-point k-mesh for the density of states): 7 s on 16 vCPUs (AMD EPYC).", "r²SCAN+SOC single point with density of states (8 atoms, 162 k-points, 1,296-point k-mesh for the density of states): 19 s on 16 vCPUs (AMD EPYC).", "Together these used 26 vCPU-minutes."]}}